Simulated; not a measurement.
{"formula": "YbZr2H7", "space_group": "I4mm", "property": "orbital make-up of the electronic states", "method": {"name": "r²SCAN, with Löwdin's projections of the states", "program": "our DFT code", "known_error": "In our tests on 61 crystals, our DFT code and VASP agreed within 0.05 eV on a centre and 1 point on a share nine times in ten, but another choice of orbitals often changes a share by 10 to 60% of itself, and typically moves a centre by 0.1 eV, or by 0.3 for an early metal's d and 0.7 for a metal's p."}, "notes": ["Our DFT code projects the states on free atoms' orbitals, made orthogonal by Löwdin's method, and our own script averages over energy, so counts and shares are approximate.", "A shell's centre is the mean energy of the middle 80% of its filled states, over all its element's atoms, and its marks are the means around their 10% and 90% points. Its count includes its share of the bonds, so a formally empty shell has one too.", "Energies are from the Fermi level, and states are counted down to −12 eV, or −17 for Yb 5d and Zr 4d. A shell may have gaps between its marks, so its centre is a mean and needn't be a level. Weight in a distant band can pull a mark far out, and the centre too.", "Densities of states are of both spins, and are converged to about 5%, except beside narrow peaks and in dips. Those at the Fermi level are averaged over about 0.1 eV, so beside a steep edge they take in its tail.", "The rest of the states lies in shells that aren't named, such as most elements' outer s, or in no orbital, as between the atoms. Most metals' empty p shells aren't projected on, so their neighbours' counts and shares take in part of that weight.", "The d shell of Yb is wide enough to take in part of the neighbours' states, so its weight in the filled states and at the Fermi level can be too high.", "These states are calculated without spin–orbit coupling, which would split Yb 4f.", "The remaining notes are on the crystal's structure and ground state.", "r²SCAN binds trivalent Yb too weakly, by about 0.6 eV for each Yb atom beyond its usual error, and divalent YbCl₂ by 0.4, in our tests against measurement. It also puts Yb's filled 4f levels too high, which narrows the gap of a compound of divalent Yb or closes it."], "values": {"filled_shells": {"Yb 5d": {"electrons_per_atom": 1.8, "centre_eV": -5.42, "lower_mark_eV": -7.6, "upper_mark_eV": -2.0}, "Yb 4f": {"electrons_per_atom": 13.7, "centre_eV": -0.36, "lower_mark_eV": -0.4, "upper_mark_eV": -0.3}, "Zr 4d": {"electrons_per_atom": 3.1, "centre_eV": -3.6, "lower_mark_eV": -6.8, "upper_mark_eV": -0.5}, "H 1s": {"electrons_per_atom": 1.1, "centre_eV": -5.89, "lower_mark_eV": -8.0, "upper_mark_eV": -4.0}}, "states_at_the_fermi_level_per_eV_per_atom": 0.096, "mean_states_per_eV_per_atom_in_ranges_from_the_fermi_level": {"−1.5 to 0 eV": 1.06, "−0.3 to 0 eV": null, "0 to 0.3 eV": null, "0 to 1.5 eV": 0.28}, "shares_at_the_fermi_level_percent": {"Zr 4d": 59, "Yb 4f": 30, "Yb 5d": 6, "H 1s": 3, "the rest": 2}, "states_at_the_fermi_level_per_eV_per_atom_of_its_element": {"Yb 5d": 0.058, "Yb 4f": 0.29, "Zr 4d": 0.28, "H 1s": 0.004}}, "structure": {"cell": {"a": 3.425, "c": 15.163}, "sites": [["Yb", "2a", 0, 0, 0], ["Zr", "2a", 0, 0, 0.3265], ["Zr", "2a", 0, 0, 0.6667], ["H", "2a", 0, 0, 0.5193], ["H", "4b", 0, 0.5, 0.0987], ["H", "4b", 0, 0.5, 0.2481], ["H", "4b", 0, 0.5, 0.4032]], "relaxed_in": "r²SCAN", "starting_structure": "a guess, made by putting other elements into another crystal's structure, and relaxing or resizing it with learned potentials"}, "ground_state": {"method": "r²SCAN", "program": "our DFT code", "energy_above_hull_meV_per_atom": 0, "magnetic_order": "none"}, "notes_on_the_results": {"notes": ["No value is given for the mean density of states from −0.3 to 0 eV or from 0 to 0.3 eV, since the k-mesh may be too coarse for them.", "Within 1.5 eV of the Fermi level the density of states, per eV and atom and averaged over about 0.1 eV, is highest (6.21) at −0.35 eV. It stays above half of that from −0.47 to −0.23 eV. Within 1.5 eV of the Fermi level it is lowest (0.096) at the Fermi level."]}, "run_times": {"this_property": ["Our DFT code, r²SCAN single point with density of states (10 atoms, 11×11×11 k-mesh, 20×20×20 k-mesh for the density of states): 40 s on 16 vCPUs (Intel Xeon)."]}}